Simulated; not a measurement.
{"formula": "Ti3VAl2", "space_group": "Cmmm", "property": "magnetic ordering temperature, exchange couplings and magnons", "method": {"name": "r²SCAN linear response, with a classical Monte Carlo", "program": "The DFT code and UppASD 6.0.2"}, "notes": ["The spins are turned slightly, with all the electrons free to relax, and the energy is mapped on E = −Σ J e·e over pairs of unit vectors, so a positive J favours parallel spins.", "The Curie–Weiss temperature is much rougher than an ordering temperature, and can have the wrong sign where couplings compete.", "A coupling's neighbours are the number of such pairs that an atom of its first site has, on average.", "An element's sites are numbered as they come in the structure.", "The remaining notes are on the crystal's structure and ground state.", "r²SCAN can give a metal moments that are too large, or that the real one lacks, and can choose the wrong order."], "caution": "Some of these results are doubtful; see the notes after them.", "values": {"curie_temperature_K": 297, "mean_field_temperature_K": 391, "curie_weiss_temperature_K": 391, "model_keeps_the_order": true, "magnon_bandwidth_meV": 369, "spin_wave_stiffness_meV_Å2": 1030, "exchange_stiffness_pJ_per_m": 3.5, "mean_spins_with_what_they_induce_μB": {"V": 0.8}, "chief_couplings": [{"pair": "V–V", "distance_Å": 3.26, "neighbours": 2, "J_meV": 12.6}, {"pair": "V–V", "distance_Å": 4.41, "neighbours": 1, "J_meV": 22.2}, {"pair": "V–V", "distance_Å": 4.51, "neighbours": 2, "J_meV": 13.4}, {"pair": "V–V", "distance_Å": 6.3, "neighbours": 2, "J_meV": 1.5}, {"pair": "V–V", "distance_Å": 7.04, "neighbours": 4, "J_meV": 1.5}, {"pair": "V–V", "distance_Å": 7.64, "neighbours": 2, "J_meV": 1.9}, {"pair": "V–V", "distance_Å": 9.11, "neighbours": 1, "J_meV": 1.7}]}, "structure": {"cell": {"a": 4.508, "b": 13.52, "c": 6.236}, "sites": [["Ti", "4k", 0, 0, 0.2447], ["Ti", "8n", 0, 0.3291, 0.2388], ["V", "4i", 0, 0.163, 0], ["Al", "2b", 0.5, 0, 0], ["Al", "2c", 0.5, 0, 0.5], ["Al", "4j", 0, 0.164, 0.5]], "relaxed_in": "r²SCAN", "starting_structure": "a calculated one from the Alexandria database"}, "ground_state": {"method": "r²SCAN", "program": "dft", "energy_above_hull_meV_per_atom": 25, "magnetic_order": "ferromagnetic"}, "notes_on_the_results": {"notes": ["In this calculation it is a metal. The moments on Ti1 (0.13 μB) and Ti2 (0.16 μB) count as induced, and not as spins. Induced moments are by Hirshfeld's partitioning.", "All of one atom's couplings add up to: V +101 meV. The model fades them out between 12 and 24 Å, and each sum is of the faded ones, though the chief couplings are given whole.", "In the model this order is stable against every small turn, so no spiral, canting or other order lies lower.", "Moments this small change their size as they turn, which the model leaves out, so the temperatures may be wrong by a factor of two or more.", "The magnons are from linear spin-wave theory without anisotropy. Their stiffness is the geometric mean of three principal values that run from 700 to 1400 meV Å². The higher magnons would be broadened by the electrons' spin flips. The model holds these small moments at a fixed size, so its magnons may be far off.", "The response is on a k-mesh of 576 points, with a smearing of 0.1 eV.", "A metal's distant couplings converge slowly. In our test on 142 metals of up to 16 atoms, by the force theorem, a k-mesh 1.5 times as fine, with the couplings faded out by 36 Å, changed the mean-field temperature by a median 1%. It changed those stiffnesses and magnon speeds that we would give as values by a median 3%, and one in ten by over 14%, and it reversed the order's stability against small turns in 9 of the metals.", "The remaining notes are on the crystal's structure and ground state.", "Another structure of this formula, one built by analogy with a form of Ti₃NbAl₂, in space group P-3m1, lies 24 meV per atom below the crystal."]}, "run_times": {"this_property": ["r²SCAN single point (12 atoms, 72 k-points, spin-polarised, light settings): 12 s on 4 vCPUs (AMD EPYC).", "r²SCAN single point with exchange couplings (12 atoms, 576 k-points, spin-polarised): 6.9 min on 8 vCPUs (Intel Xeon).", "UppASD, classical Heisenberg Monte Carlo temperature scan with the model's ground state and spin waves (2 spins and 622 couplings per cell, supercells of some thousands of spins): 4.0 min on 2 vCPUs (AMD EPYC).", "Together these used 64 vCPU-minutes."]}}